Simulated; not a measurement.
{"formula": "BaAg2Zn2", "space_group": "P-1", "property": "relaxed structure and formation energy", "method": {"name": "r²SCAN", "program": "dft", "known_error": "On alloys and other crystals with few anions or none in our tests, it missed measured formation enthalpies by 0.05 eV per atom and volumes by 1.5% on average. Its competing phases and elements may have used any of our builds. Put on one zero, their energies agreed within 0.13 meV per atom in nine of ten, but about one magnetic run in fifty ended in another state."}, "notes": ["The hull is built from a list of measured and predicted phases of these elements, in the same method. Most of those were relaxed by a learned potential and then loosely by DFT, which in a few left the potential's cell as it was.", "In our tests the cohesive energies of 22 transition metals missed by 0.4 eV per atom on average, and a compound carries its elements' errors in proportion.", "The states at the Fermi level are averaged over about 0.1 eV.", "A label such as Ag1 counts that element's sites, in the structure's order.", "The formation energy is relative to bcc Ba, fcc Ag and hcp Zn."], "caution": "Some of these results are doubtful; see the notes after them.", "structure": {"cell": {"a": 6.497, "b": 6.31, "c": 7.304, "alpha": 65.02, "beta": 83.92, "gamma": 63.36}, "sites": [["Ba", "2i", 0.2465, 0.3545, 0.2455], ["Ag", "2i", 0.118, -0.0466, 0.7046], ["Ag", "2i", 0.3837, 0.2411, 0.7754], ["Zn", "2i", 0.1969, 0.9787, 0.0367], ["Zn", "2i", 0.3046, 0.7001, 0.4838]], "relaxed_in": "r²SCAN", "before_relaxation": {"source": "a calculated one from the Alexandria database", "space_group": "P-1", "cell": {"a": 5.973, "b": 5.988, "c": 8.263, "alpha": 69.98, "beta": 79.85, "gamma": 64.07}, "sites": [["Ba", "2i", 0.2493, 0.3507, 0.2493], ["Ag", "2i", 0.1065, 0.0055, 0.7141], ["Ag", "2i", 0.3906, 0.2971, 0.7679], ["Zn", "2i", 0.229, 0.978, 0.0158], ["Zn", "2i", 0.2803, 0.7209, 0.4982]]}}, "values": {"formation_energy_eV_per_atom": -0.176, "energy_above_hull_meV_per_atom": 71, "cohesive_energy_eV_per_atom": 2.32, "band_gap_eV": 0.0, "states_at_fermi_level_per_eV_per_atom": 0.49, "unenhanced_sommerfeld_coefficient_mJ_per_K2_per_mol_of_atoms": 1.15, "density_g_per_cm3": 6.66, "volume_Å3_per_atom": 24.13, "magnetic_order": "none", "dimensions_of_bonding": 3, "is_polar": false, "nearest_neighbours_Å": {"Zn–Zn": 2.54, "Ag–Zn": 2.55, "Ba–Zn": 3.44}, "neighbours": {"Ba": "7 Zn at 3.44 to 3.98 Å, 10 Ag at 3.50 to 4.17 Å and 1 Ba at 4.25 Å [1 more Zn at 4.12 Å]", "Ag1": "4 Zn at 2.58 to 2.66 Å, 2 Ag at 3.21 and 3.22 Å and 5 Ba at 3.53 to 4.09 Å [1 more Ag at 3.84 Å]", "Ag2": "4 Zn at 2.55 to 2.66 Å, 2 Ag at 3.22 and 3.29 Å and 4 Ba at 3.50 to 3.76 Å", "Zn1": "2 Zn at 2.54 and 2.96 Å, 4 Ag (1 at 2.55, 1 at 2.61 and 2 at 2.65 Å) and 3 Ba (1 at 3.44, 1 at 3.45 and 1 at 3.65 Å)", "Zn2": "4 Ag (1 at 2.58, 1 at 2.62 and 2 at 2.66 Å), 2 Zn at 2.60 and 2.96 Å and 3 Ba (1 at 3.47, 1 at 3.50 and 1 at 3.59 Å)"}, "lowest_mixture_of_other_formulas": [{"formula": "BaAg2", "space_group": "P6/mmm", "share_of_atoms": 0.388, "formation_energy_eV_per_atom": -0.291, "structure_is_from": "the Materials Project"}, {"formula": "BaZn13", "space_group": "Fm-3c", "share_of_atoms": 0.329, "formation_energy_eV_per_atom": -0.216, "structure_is_from": "the Materials Project"}, {"formula": "BaAg3Zn2", "space_group": "Cmcm", "share_of_atoms": 0.282, "formation_energy_eV_per_atom": -0.225, "structure_is_from": "OQMD"}], "energy_above_that_mixture_meV_per_atom": 71}, "notes_on_the_results": {"notes": ["DFT reaches this structure both by itself and after a learned potential has taken the relaxation's first steps. No distortion of lower symmetry was looked for, except any that an order of spins or orbitals brings, so the crystal may be unstable against one.", "The crystal's relaxation moved far from the starting structure.", "Another structure of this formula, one from Alexandria in space group I4/mmm, lies 24 meV per atom below the crystal. That structure has a formation energy of −0.200 eV per atom and 23.2 Å³ per atom, and is listed with 5 atoms in its primitive cell. On its own mesh of k-points, that structure's gap is zero in r²SCAN.", "The BaAg₂ in the mixture lies 7 meV per atom below a measured form, which is in space group Imma (COD 2009180).", "No lower state came from starting with parallel spins."]}, "run_times": {"relaxation_and_ground_state": ["The learned potential PET-MAD, first guess at the structure, which DFT may not use (10 atoms): 10 s on 4 vCPUs (AMD EPYC).", "r²SCAN single point, 2 runs (10 atoms, spin-polarised): 27 s (40 k-points) and 32 s (48 k-points) on 4 vCPUs (Intel Xeon).", "r²SCAN single point, 4 runs (10 atoms): from 11 s (180 k-points, light settings) to 28 s (384 k-points) on 16 vCPUs (Intel Xeon), summing to 80 s.", "r²SCAN relaxation, 6 runs (10 atoms): from 9 s (75 k-points, 2 steps) to 79 s (384 k-points, 7 steps) on 16 vCPUs (Intel Xeon), summing to 3.5 min.", "r²SCAN single point with band energies (10 atoms, 210 k-points, bands at 533 k-points): 39 s on 16 vCPUs (Intel Xeon).", "Together these used 93 vCPU-minutes."]}}